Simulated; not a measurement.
{"formula": "NiPd3Cu4", "space_group": "Immm", "property": "magnetic ground state among collinear orders", "method": {"name": "r²SCAN", "program": "dft", "known_error": "On metals of V to Ni other than oxides and halides in our tests, it told rightly whether a magnet has a net moment or is an antiferromagnet in 82 of 96, made strong magnets' net moments 14% too large on average, and gave moments to 13 of 22 that have no magnetic order. Its competing phases and elements may have used any of our builds. Put on one zero, their energies agreed within 0.13 meV per atom in nine of ten, but about one magnetic run in fifty ended in another state."}, "notes": ["The moments are spins alone, and a site's is that within a sphere whose radius is about 0.4 of its atom's shortest bond.", "A label such as Pd1 counts that element's sites, in the structure's order.", "Moments that are too large can reverse the polarisation's sign, as they do in iron.", "In our tests r²SCAN made most magnetic metals' net moments too large, a few by over half. A weak moment can be several times too large, and even a large one may not be real."], "caution": "Some of these results are doubtful; see the notes after them.", "structure": {"cell": {"a": 2.745, "b": 4.283, "c": 17.363}, "sites": [["Ni", "2a", 0, 0, 0], ["Pd", "2c", 0.5, 0.5, 0], ["Pd", "4j", 0.5, 0, 0.3615], ["Cu", "4i", 0, 0, 0.2351], ["Cu", "4j", 0.5, 0, 0.1155]], "relaxed_in": "r²SCAN", "starting_structure": "a calculated one from the Alexandria database"}, "values": {"magnetic_order": "ferromagnetic", "kind_of_order_is_decided_in_this_method": false, "net_moment_μB_per_formula_unit": 0.83, "magnetisation_T": 0.095, "site_moments_μB": {"Ni": 0.7, "Pd1": 0.15}, "spin_polarisation_at_fermi_level_percent": -50, "list_of_orders": [{"order": "spins opposed in none of the Ni–Ni pairs at 2.74 Å, none at 4.28 Å and all at 9.05 Å", "energy_meV_per_magnetic_atom": -2.7}, {"order": "parallel spins", "energy_meV_per_magnetic_atom": 0}, {"order": "spins opposed in none of the Ni–Ni pairs at 2.74 Å, all at 4.28 Å and half at 9.05 Å", "energy_meV_per_magnetic_atom": 5.3}, {"order": "spins opposed in half of the Ni–Ni pairs at 2.74 Å, none at 4.28 Å and 1/4 at 9.05 Å", "energy_meV_per_magnetic_atom": 19.5}, {"order": "spins opposed in all of the Ni–Ni pairs at 2.74 Å, all at 4.28 Å and half at 9.05 Å (0.5 μB on Ni)", "energy_meV_per_magnetic_atom": 20}]}, "ground_state": {"method": "r²SCAN", "program": "dft", "energy_above_hull_meV_per_atom": 92}, "notes_on_the_results": {"notes": ["By their coarse meshes of k-points, the list's energies can be several meV off.", "The polarisation is averaged over about 0.1 eV, and is negative since it favours the minority spin.", "The magnetic order is undecided, since the lowest states are too close to rank with confidence. One of them has opposed spins and no net moment, and the values are for another.", "This is the lowest state found from nine collinear starts. The list's distances and energies, per Ni, are from rougher runs with fewer k-points, on the structure relaxed from parallel spins. With the full k-points, and relaxed only where that promised a gain, the best other state lies 0.3 meV per Ni higher. The list leaves out further states, from +19.8 up."]}}